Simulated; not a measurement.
{"formula": "Ti8MnGe2", "space_group": "Immm", "property": "Bader charges", "method": {"name": "r²SCAN, with Bader's analysis of the density", "program": "our DFT code", "known_error": "In our tests on over 100 crystals, our DFT code's and VASP's mean charges of an element differed by 0.01 e in the median, and by about 0.3 e at most, in perchlorates, where our DFT code's match a calculation with all the electrons."}, "notes": ["A Bader charge is not an oxidation state: in a salt it's usually smaller, and in an alloy it also counts how the atoms share the space.", "Our own script averages the atoms' charges, and gives any maximum of the density on a bond between two like atoms of a non-metal or metalloid to those atoms.", "Electrons between the atoms, as in an electride, count as an atom's unless the density has a maximum there.", "The remaining notes are on the crystal's structure and ground state.", "r²SCAN can give a metal moments that are too large, or that the real one lacks, and can choose the wrong order."], "values": {"mean_charges_e": {"Ti": 0.77, "Mn": -2.18, "Ge": -2.0}, "mean_basin_volumes_Å3": {"Ti": 13.0, "Mn": 21.5, "Ge": 24.9}}, "structure": {"cell": {"a": 4.528, "b": 5.984, "c": 12.926}, "sites": [["Ti", "4g", 0, 0.2595, 0], ["Ti", "4i", 0, 0, 0.1768], ["Ti", "8l", 0, 0.2361, 0.3669], ["Mn", "2b", 0, 0.5, 0.5], ["Ge", "4j", 0.5, 0, 0.3137]], "relaxed_in": "r²SCAN", "starting_structure": "a calculated one from the Alexandria database"}, "ground_state": {"method": "r²SCAN", "program": "our DFT code", "energy_above_hull_meV_per_atom": 80, "magnetic_order": "antiferromagnetic"}, "run_times": {"this_property": ["Our DFT code, r²SCAN single point with Bader charges (22 atoms, 270 k-points, spin-polarised): 3.7 min on 16 vCPUs (AMD EPYC)."]}}